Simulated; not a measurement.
{"formula": "Mn4GeSe8", "space_group": "F-43m", "property": "band gap", "method": {"name": "HSE06, without phonons or spin–orbit coupling", "program": "dft", "known_error": "In our tests HSE06 left no gap in two magnets that are measured to have one of about 1 eV or more."}, "notes": ["The calculation keeps the crystal's symmetry, so it could miss a gap that needs orbitals or charges to order, or atoms to pair.", "The remaining notes are on the crystal's structure and ground state.", "Without a U, r²SCAN can turn an insulating sulfide or selenide with moments into a metal, as r²SCAN did GaV₄S₈ in our tests, though most such metals had no gap in HSE06 either.", "r²SCAN can give a metal moments that are too large, or that the real one lacks, and can choose the wrong order."], "values": {"band_gap_eV": 0.0}, "structure": {"cell": {"a": 10.528}, "sites": [["Mn", "16e", 0.3841, 0.3841, 0.3841], ["Ge", "4a", 0, 0, 0], ["Se", "16e", 0.1359, 0.1359, 0.1359], ["Se", "16e", 0.6221, 0.6221, 0.6221]], "relaxed_in": "r²SCAN", "starting_structure": "a guess, made by putting other elements into another crystal's structure, and relaxing or resizing it with learned potentials"}, "ground_state": {"method": "r²SCAN", "program": "dft", "energy_above_hull_meV_per_atom": 50, "band_gap_eV": 0.0, "magnetic_order": "ferromagnetic"}, "notes_on_the_results": {"notes": ["Neither spin has a gap at the Fermi level in HSE06."]}, "run_times": {"this_property": ["HSE06 single point with band energies (13 atoms, 4×4×4 k-mesh, bands at 3 k-points, spin-polarised): 1.9 min on 16 vCPUs (AMD EPYC).", "HSE06 single point with band energies (13 atoms, 4×4×4 k-mesh, bands at 3 k-points, spin-polarised): 73 s on 32 vCPUs (AMD EPYC).", "PBEsol+U single point, 2 runs (13 atoms, 2×2×2 k-mesh, spin-polarised): 7 to 8 s each on 4 vCPUs (AMD EPYC).", "PBEsol+U search for the lowest filling of the orbitals (13 atoms, 2×2×2 k-mesh, spin-polarised, light settings): 8 s on 4 vCPUs (AMD EPYC).", "Together these used 71 vCPU-minutes."]}}